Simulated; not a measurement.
{"formula": "CrPt6Zn", "space_group": "P4/mmm", "property": "orbital make-up of the electronic states", "method": {"name": "r²SCAN, with Löwdin's projections of the states", "program": "our DFT code", "known_error": "In our tests on 61 crystals, our DFT code and VASP agreed within 0.05 eV on a centre and 1 point on a share nine times in ten, but another choice of orbitals often changes a share by 10 to 60% of itself, and typically moves a centre by 0.1 eV, or by 0.3 for an early metal's d and 0.7 for a metal's p."}, "notes": ["Our DFT code projects the states on free atoms' orbitals, made orthogonal by Löwdin's method, and our own script averages over energy, so counts and shares are approximate.", "A shell's centre is the mean energy of the middle 80% of its filled states, over all its element's atoms, and its marks are the means around their 10% and 90% points. Its count includes its share of the bonds, so a formally empty shell has one too.", "In our tests against measurement (in arXiv:1505.05245 and arXiv:2007.11150), r²SCAN put the d states of Zn and Cd 1.6 to 3.2 eV too high.", "Energies are from the Fermi level, and states are counted down to −12 eV, or −17 for Cr 3d and Zn 3d. A shell may have gaps between its marks, so its centre is a mean and needn't be a level. Weight in a distant band can pull a mark far out, and the centre too.", "Densities of states are of both spins, and are converged to about 5%, except beside narrow peaks and in dips. Those at the Fermi level are averaged over about 0.1 eV, so beside a steep edge they take in its tail.", "The rest of the states lies in shells that aren't named, such as most elements' outer s, or in no orbital, as between the atoms. Most metals' empty p shells aren't projected on, so their neighbours' counts and shares take in part of that weight.", "These states are calculated without spin–orbit coupling, which would split Pt 5d.", "The remaining notes are on the crystal's structure and ground state.", "r²SCAN can give a metal moments that are too large, or that the real one lacks, and can choose the wrong order."], "structure": {"cell": {"a": 3.898, "c": 7.779}, "sites": [["Cr", "1a", 0, 0, 0], ["Pt", "1c", 0.5, 0.5, 0], ["Pt", "1d", 0.5, 0.5, 0.5], ["Pt", "4i", 0, 0.5, 0.2486], ["Zn", "1b", 0, 0, 0.5]], "relaxed_in": "r²SCAN", "starting_structure": "a calculated one from the Open Quantum Materials Database"}, "values": {"filled_shells": {"Cr 3d": {"electrons_per_atom": 4.9, "centre_eV": -2.19, "lower_mark_eV": -5.3, "upper_mark_eV": -0.3}, "Pt 5d": {"electrons_per_atom": 9.0, "centre_eV": -3.55, "lower_mark_eV": -6.1, "upper_mark_eV": -1.1}, "Zn 3d": {"electrons_per_atom": 10.0, "centre_eV": -7.23, "lower_mark_eV": -7.6, "upper_mark_eV": -5.9}}, "states_at_the_fermi_level_per_eV_per_atom": 1.2, "mean_states_per_eV_per_atom_in_ranges_from_the_fermi_level": {"−1.5 to 0 eV": 0.94, "−0.3 to 0 eV": 0.95, "0 to 0.3 eV": 0.92, "0 to 1.5 eV": 0.44}, "shares_at_the_fermi_level_percent": {"Pt 5d": 66, "Cr 3d": 28, "the rest": 7}, "states_at_the_fermi_level_per_eV_per_atom_of_its_element": {"Cr 3d": 2.64, "Pt 5d": 1.05, "Zn 3d": 0.013}}, "ground_state": {"method": "r²SCAN", "program": "our DFT code", "energy_above_hull_meV_per_atom": 0, "magnetic_order": "antiferromagnetic"}, "notes_on_the_results": {"notes": ["Within 1.5 eV of the Fermi level the density of states, per eV and atom and averaged over about 0.1 eV, is highest (1.25) at the lower end of that range. Within 1.5 eV of the Fermi level it is lowest (0.14) at the upper end of that range."]}, "run_times": {"this_property": ["Our DFT code, r²SCAN single point with density of states (16 atoms, 243 k-points, 1,445-point k-mesh for the density of states, spin-polarised): 42 s on 16 vCPUs (AMD EPYC)."]}}